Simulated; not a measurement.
{"title": "Selective deposition: binding and first reactions of Zr(NMe₂)₄ [tetrakis(dimethylamido)zirconium] on methylated amorphous SiO₂ (a model of SiOCH), with 2.8 Si–CH₃ and 1.4 OH per nm²", "notation": "A star marks what is bound to the surface. NMe₂ is dimethylamido.", "series": [{"series": "Selective deposition: Zr(NMe₂)₄ [tetrakis(dimethylamido)zirconium] on each surface", "what_changes": "the surface"}, {"series": "Selective deposition: each precursor on methylated amorphous SiO₂ (a model of SiOCH), with 2.8 Si–CH₃ and 1.4 OH per nm²", "what_changes": "the precursor"}], "method": {"slab": "The slab was cut from a glass that the learned potential PET-MAD-S 1.6 quenched from the melt, and that r²SCAN+rVV10 relaxed to zero stress. Its lower part is held, and the cut bonds there are capped with H or OH. That potential chose which silanols to condense, and CH₃ then took the place of four of the six OH that were left. One OH lies in the open, and the other is sheltered, on a Si that also bears a CH₃. r²SCAN+rVV10 relaxed that, and found none of a learned potential's annealed forms lower. For this record DFT relaxed all but the 34 held atoms of the slab's 109 (Si₂₉C₄H₂₀O₅₆), in a periodic cell of 12.05 by 12.04 Å at 91° (1.45 nm²) that is 32.5 Å high.", "dft": "Plane-wave PAW DFT, with a cutoff of 540 eV (around which the plane waves fade out), the Γ point alone, Gaussian smearing of 0.01 eV and a dipole correction. Each gas is one molecule in a box, at the same cutoff. Structures were converged on r²SCAN+rVV10's own forces, to 0.03 eV/Å unless a doubt says otherwise, by our optimiser, in which a learned potential only chooses the next point. Each energy is then a single point with a search for lower electronic states, magnetic ones included. The values in HSE06-D3(BJ), optB88-vdW, rev-vdW-DF2 and ωB97M-V are such single points on r²SCAN+rVV10's structures, and not those methods' own minima or saddles.", "search_for_poses": "Poses of the whole molecule were proposed by the learned potential PET-MAD-S 1.6.0 and another learned potential, from 240 starts and by brief heating. DFT relaxed 6 of the lowest. The bound state is the lowest that stayed whole, of those and of the reactions' own starts, and a lower one may exist.", "search_for_reactions": "The sorts of reaction were chosen by rule, from the molecule's groups and the face's sites. Each was searched with the potential PET-MAD (PET-MAD-S 1.6, learned from r²SCAN without spin), with D3(BJ) added, from many docked starts at a few sites of each kind and from the lowest poses, by climbing from half-made bonds and by driving them. A second search with a learned potential proposed further paths. DFT followed the likeliest paths of the likeliest sorts, going by their tops and by how firmly their products are held. A product is its own path's, and a lower one may lie at another site. No barrier was searched for between the gas, the bound state and a path's own start. A lower path, or another reaction altogether, may exist.", "states": "All of these are r²SCAN+rVV10's, unless a key names another method. An atom's number is its place in the cell, and a bonded neighbour is any atom within about 1.3 times the sum of the covalent radii, which at a saddle can be a mere contact. Energies count from the surface before the step, with any arriving gas far away. An imaginary wavenumber is from DFT's curvature along a direction that the optimiser's model gave, so its size is a lower limit. A slab's gap and edges are those of the whole thin slab at its k-points, surface states and underside included, so they aren't the material's own. Where a molecule has no bound empty level, its LUMO is a state of its box. The dipole is the whole cell's, and is positive where its positive end is on top. Positions are those of the molecule and the atoms that hold it, with the vacuum along +z."}, "known_errors": ["This method's transition states missed our check against measurements: r²SCAN+rVV10 put 18 of 19, mostly of small molecules on silicon and metals, lower against the gas than experiments do, and was off by 0.38 eV on average (76% of their mean size, or 3.7 decades in a rate at 250 °C), and rev-vdW-DF2 by 0.30 eV (59%). A second check judged r²SCAN+rVV10's mean errors by pass marks that we fixed beforehand. Its measurements are mostly of small molecules, and its desorptions mostly of weakly bound ones, near 200 K. The 55 free-energy barriers to desorption from metals were 22% off, mostly too high, which passes, but is no better than guessing one value for all (rev-vdW-DF2 was 30% off, mostly too low, and misses). Without Au and Ag r²SCAN+rVV10's error is 32%, which would miss. The 31 on bare oxides and graphite were 18% off, which passes (rev-vdW-DF2 was 29% off, and misses). The 20 prefactors of desorption were 1.5 decades off, mostly too high, which only just passes, but is no better than guessing one value for all. The 16 free-energy barriers to a first reaction on metals were 26% off, mostly too low, which misses (rev-vdW-DF2 was 26% off, mostly too low, and misses). The 14 free-energy barriers to a layer's decomposition on metals were 51% off, mostly too high, which misses, and is no better than guessing one value for all (rev-vdW-DF2 was 50% off, and misses). The worst was four times too high, in a perfect layer that left its fragments no free site, and 3 more layers gave no value. The 10 chances that a precursor reacts at a collision were 4.2 decades off, too high in 8, which misses, and is no better than guessing one value for all (rev-vdW-DF2 was 4.0 decades off, too high in 8, and misses). About half of those references are our estimates from the dose that saturates a face, whereas the calculation is for its best site. The 12 chances that H₂ or CH₄ reacts at a collision with a metal were 1.6 decades off, too high in 12, which passes (rev-vdW-DF2 was 1.0 decades off, too high in 10, and passes). The 43 full layers' densities were 27% off, which misses. On metals the outcome was right for 42 of 43 molecules that react on heating, and 18 of 27 that leave whole, which misses. Another 5 of its slowest cases hadn't ended. No rate was checked for a precursor of Mo, Ru or Hf, on a native oxide, or for any precursor on a layer.", "In r²SCAN+rVV10, 39 bound states moved by 0.02 eV on average (1% of the binding), and by 0.2 eV at most. The tops of 34 fastest reactions moved by 0.11 eV (11% of the barrier): four were lower by 0.1 to 0.5 eV, and three were higher, the worst by 0.8 and 1.2 eV. Once a slower reaction's top fell by 0.5 eV, which made it the fastest. Both searches share their potentials and their rules for sites, so they can miss the same path.", "Outside the rates, energies are electronic ones, extrapolated to no smearing, with no zero-point, thermal or entropy terms and no spin–orbit coupling. They hold for this slab and coverage, and the slab's size wasn't varied for this case.", "The face is one ideal slab, without steps, defects or impurities other than any that its description names, and it carries one such molecule in each cell.", "These are calculated steps on ideal slabs, and no forecast of whether or where a film grows, even where the methods agree. A rule that we built on such steps called 22 of 50 published cases of selective deposition rightly (44%), where always saying “no selectivity” gets 25.", "The SiOCH slab may not be in its lowest form. "], "doubts": ["This is one patch of 1.5 nm² of one glass, whose sites differ from each other and from other patches'. It has strained small rings, and hollows about 5 Å deep. Its methyls are all on top, where a real low-k film also has them inside, and often pores."], "binding": {"value": {"quantity": "adsorption energy, which is negative where it binds. With its sign turned it's the barrier to desorption, if none lies in the way of adsorption", "eV": {"r²SCAN+rVV10": -1.27, "HSE06-D3(BJ)": -1.28, "optB88-vdW": -1.42, "rev-vdW-DF2": -1.06, "ωB97M-V": -1.4}, "agreement": "The slab's 5 methods with dispersion agree on the sign, and span 0.36 eV, or 28% of r²SCAN+rVV10's value."}, "relaxed_poses_above_the_lowest_in_r²SCAN+rVV10_eV": "0.00 (it reacted), 0.61 (it reacted), 0.80 (it reacted), 1.07, 1.34, 1.36. These are the relaxations' own energies, before any search for a lower magnetic state.", "held_by": "1 bond between its Zr and the face's O and 1 bond between its N and the face's Si", "shortest_distances_Å": {"its Zr to the face's O": 2.21, "its N to the face's Si": 1.95}, "its_most_stretched_bond": "Zr–N, by 14%", "states": {"the surface alone": {"bonded_neighbours_Å": {"Si71": "O78 1.61, O106 1.62, O65 1.62, O66 1.65", "O106": "H107 0.96, Si71 1.62"}, "bader_charges_e": {"Si71": 3.35, "O106": -1.43}, "gap_eV": {"r²SCAN+rVV10": 6.29, "HSE06-D3(BJ)": 7.33}, "band_edges_from_the_vacuum_eV": {"r²SCAN+rVV10": {"highest_filled": -7.73, "lowest_empty": -1.43}, "HSE06-D3(BJ)": {"highest_filled": -8.57, "lowest_empty": -1.24}}, "dipole_e_Å": -0.13}, "the free molecule": {"bonded_neighbours_Å": {"Zr110": "N139 2.06, N121 2.06, N130 2.06, N112 2.06", "N112": "C113 1.44, C111 1.45, Zr110 2.06"}, "bader_charges_e": {"Zr110": 2.36, "N112": -1.26}, "homo_lumo_gap_eV": {"r²SCAN+rVV10": 4.14, "HSE06-D3(BJ)": 4.75}}, "the bound molecule": {"bonded_neighbours_Å": {"Si71": "O78 1.66, O66 1.68, O65 1.71, O106 1.74, N112 1.95", "O106": "H107 0.96, Si71 1.74, Zr110 2.21", "Zr110": "N121 2.05, N130 2.06, N139 2.06, N112 2.35, O106 2.21", "N112": "C111 1.47, C113 1.48, Si71 1.95, Zr110 2.35"}, "bader_charges_e": {"Si71": 3.33, "O106": -1.41, "Zr110": 2.41, "N112": -1.39, "sum over the atoms from the gas": 0.04}, "gap_eV": {"r²SCAN+rVV10": 3.63, "HSE06-D3(BJ)": 4.42}, "dipole_e_Å": 0.25}}, "vibrations": {"method": "r²SCAN+rVV10, harmonic, with imaginary wavenumbers written as negative", "moving_atoms": "C8H25N4OSiZr", "zero_point_energy_less_the_reactants_eV": 0.17, "wavenumbers_per_cm": [3788, 3136, 3092, 3088, 3078, 3076, 3075, 3074, 3055, 3049, 3027, 3012, 3003, 2970, 2969, 2964, 2959, 2957, 2953, 2931, 2925, 2922, 2921, 2915, 2910, 1512, 1509, 1507, 1505, 1493, 1491, 1488, 1486, 1482, 1479, 1476, 1474, 1470, 1465, 1460, 1459, 1454, 1453, 1452, 1447, 1431, 1427, 1426, 1422, 1275, 1267, 1266, 1246, 1177, 1175, 1171, 1163, 1147, 1146, 1146, 1142, 1105, 1098, 1096, 1092, 1082, 1072, 1071, 1050, 1013, 976, 959, 955, 928, 728, 654, 618, 548, 545, 535, 532, 514, 498, 479, 398, 349, 334, 327, 322, 321, 309, 305, 292, 278, 271, 261, 241, 227, 224, 213, 211, 205, 195, 184, 178, 160, 153, 135, 119, 108, 93, 88, 83, 74, 70, 64, 49, 37, 21, 19]}, "positions_Å": "O65 10.40 13.79 13.43; O66 10.43 11.31 13.95; Si71 10.21 12.75 14.77; O78 8.69 13.32 15.08; O106 11.67 13.48 15.38; H107 12.10 14.09 14.77; Zr110 11.97 13.27 17.56; C111 9.13 11.88 17.39; N112 10.33 11.93 16.53; C113 10.94 10.58 16.51; H114 8.72 12.88 17.53; H115 8.35 11.26 16.96; H116 9.39 11.47 18.37; H117 11.08 10.21 17.53; H118 11.91 10.61 16.02; H119 10.32 9.86 15.96; C120 11.19 14.88 20.18; N121 10.93 14.54 18.80; C122 9.78 15.24 18.27; H123 10.32 14.67 20.82; H124 12.03 14.29 20.56; H125 11.44 15.94 20.30; H126 9.63 15.02 17.21; H127 9.89 16.33 18.35; H128 8.85 14.97 18.80; C129 11.87 11.32 19.94; N130 12.69 11.86 18.88; C131 13.91 11.10 18.72; H132 10.95 11.92 20.07; H133 12.40 11.34 20.90; H134 11.57 10.28 19.75; H135 14.55 11.55 17.96; H136 14.48 11.07 19.67; H137 13.71 10.06 18.43; C138 14.49 14.71 18.17; N139 13.82 14.04 17.07; C140 14.65 14.02 15.89; H141 14.71 15.76 17.93; H142 13.87 14.71 19.07; H143 15.44 14.21 18.42; H144 14.86 15.03 15.52; H145 15.62 13.54 16.09; H146 14.18 13.45 15.09"}, "reactions": [{"sort": "exchange of its NMe₂ with the face's O–H", "equation": "O–H* + Zr(NMe₂)₄ → O–Zr(NMe₂)₃* + HNMe₂", "reacting_bonds": {"where_the_path's_search_began": "at an OH bonded to one Si, with that group's own hydrogen", "bonds_to_form": ["H107–N121", "Zr110–O106"], "bonds_to_break": ["O106–H107"], "bonds_free_to_break_or_stay": ["Zr110–N121"]}, "outcome": "No barrier was found along this path. DFT followed it downhill to the reacted state. It starts 0.28 eV below the reactants apart, with the gas's nearest atom 2.4 Å from one of the surface's.", "values": [{"quantity": "reaction energy with all the products on the surface, from the reactants apart", "eV": {"r²SCAN+rVV10": -2.37, "HSE06-D3(BJ)": -2.44, "optB88-vdW": -2.56, "rev-vdW-DF2": -2.16, "ωB97M-V": -2.51}, "agreement": "The slab's 5 methods with dispersion agree on the sign, and span 0.40 eV, or 17% of r²SCAN+rVV10's value."}, {"quantity": "reaction energy with the by-product in the gas, from the reactants apart", "eV": {"r²SCAN+rVV10": -1.61, "HSE06-D3(BJ)": -1.78, "optB88-vdW": -1.79, "rev-vdW-DF2": -1.53, "ωB97M-V": -1.71}, "agreement": "The slab's 5 methods with dispersion agree on the sign, and span 0.26 eV, or 16% of r²SCAN+rVV10's value."}, {"quantity": "desorption energy of the by-product, which includes the surface's relaxation afterwards, with no barrier searched for", "eV": {"r²SCAN+rVV10": 0.76, "HSE06-D3(BJ)": 0.66, "optB88-vdW": 0.78, "rev-vdW-DF2": 0.63, "ωB97M-V": 0.8}, "agreement": "The slab's 5 methods with dispersion agree on the sign, and span 0.17 eV, or 22% of r²SCAN+rVV10's value."}], "states": [{"state": "the path's start", "is": "no minimum, but the point from which DFT's free relaxation began, as the potential's search placed it", "energy_eV": -0.28, "lengths_Å": {"H107–N121": 3.16, "Zr110–O106": 4.65, "O106–H107": 0.96, "Zr110–N121": 2.07}}, {"state": "the path's end", "is": "a minimum", "energy_eV": -2.37, "lengths_Å": {"H107–N121": 1.02, "Zr110–O106": 2.06, "O106–H107": 2.83, "Zr110–N121": 2.51}, "bonded_neighbours_Å": {"O106": "Si71 1.58, Zr110 2.06", "H107": "N121 1.02", "Zr110": "N130 2.06, N112 2.06, N139 2.07, N121 2.51, O106 2.06", "N121": "H107 1.02, C122 1.47, C120 1.47, Zr110 2.51"}, "bader_charges_e": {"O106": -1.56, "H107": 0.37, "Zr110": 2.45, "N121": -1.09}, "gap_eV": {"r²SCAN+rVV10": 3.14, "HSE06-D3(BJ)": 3.93}, "dipole_e_Å": 0.01}, {"state": "the surface after the step", "is": "a minimum", "lengths_Å": {"Zr110–O106": 2.02}, "bonded_neighbours_Å": {"O106": "Si71 1.59, Zr110 2.02", "Zr110": "O106 2.02, N139 2.03, N130 2.04, N112 2.04, C131 2.88"}, "bader_charges_e": {"O106": -1.56, "Zr110": 2.41}, "gap_eV": {"r²SCAN+rVV10": 3.74, "HSE06-D3(BJ)": 4.56}, "band_edges_from_the_vacuum_eV": {"r²SCAN+rVV10": {"highest_filled": -4.9, "lowest_empty": -1.16}, "HSE06-D3(BJ)": {"highest_filled": -5.52, "lowest_empty": -0.96}}, "dipole_e_Å": 0.09}, {"state": "the leaving gas", "is": "a molecule of C₂H₇N", "lengths_Å": {"H107–N121": 1.01}, "bonded_neighbours_Å": {"H107": "N121 1.01", "N121": "H107 1.01, C122 1.45, C120 1.45"}, "bader_charges_e": {"H107": 0.34, "N121": -1.03}, "homo_lumo_gap_eV": {"r²SCAN+rVV10": 5.15, "HSE06-D3(BJ)": 5.61}}], "positions_Å": {"the surface after the step": "Si71 10.36 0.71 14.53; O106 11.27 0.86 15.81; Zr110 12.58 1.11 17.33; C111 10.57 2.74 18.78; N112 11.59 1.74 19.01; C113 11.63 1.30 20.38; H114 9.57 2.37 19.06; H115 10.75 3.66 19.35; H116 10.52 3.02 17.72; H117 11.88 2.12 21.07; H118 12.39 0.52 20.51; H119 10.66 0.89 20.70; C129 14.78 3.47 17.64; N130 14.12 2.39 16.95; C131 14.72 2.09 15.67; H132 14.27 3.69 18.58; H133 14.80 4.39 17.04; H134 15.83 3.21 17.87; H135 14.20 1.25 15.18; H136 14.67 2.94 14.97; H137 15.78 1.79 15.76; C138 14.89 -1.01 18.03; N139 13.51 -0.62 17.84; C140 12.58 -1.72 18.06; H141 15.55 -0.17 17.81; H142 15.07 -1.33 19.06; H143 15.17 -1.84 17.37; H144 11.55 -1.40 17.88; H145 12.78 -2.56 17.38; H146 12.63 -2.10 19.09"}}], "rates": {"about": "Rates are by transition-state theory, from each named method's energies on r²SCAN+rVV10's structures, with a value for each temperature. The spread is the range of the methods' logarithms. rev-vdW-DF2 and optB88-vdW are close kin, so their agreement shows little. Gases are ideal, with their translation, rigid rotation, symmetry number and spin. Calculated vibrations are r²SCAN+rVV10's harmonic ones, of the whole molecule and of the surface's light atoms that it engages. A small imaginary one counts as real, and any under 50 cm⁻¹ is raised to that. Every site is taken to cover 0.2 nm², to match the calculated one, to ignore its neighbours and to trap each molecule that strikes it while it's empty. Desorption follows from that by detailed balance. “At once” marks a constant over kT/h, about 10¹³ s⁻¹, where this theory fails and no spread is given. A reaction's rate is how fast an unreacted site is converted for good, if that were its only reaction. A product can fall back until its by-product leaves, or until a further step uses it up, which is assumed to take a second. Only the time that a site spends unreacted is counted, so a rate can exceed that step's. A reaction with no barrier, whose product lies below the bound molecule, is taken straight from the gas, with no wait as that molecule, so its rate is an upper limit. The rate includes the wait for a molecule, so it can't exceed the collisions, and methods that all reach that limit may still differ on the barrier. Tunnelling, other conformers and a weakly bound molecule's free gliding are left out, so the spread isn't the whole error. These are single steps on an ideal face, and not rates of growth.", "celsius": [150, 250, 350, 450], "gas_pressure_Pa": 10, "log10_collisions_with_a_site_per_second": [4.2, 4.1, 4.1, 4.1], "the_whole_molecule": {"vibrations": "calculated", "entropy_of_adsorption_J_per_mol_K_at_250_C_and_1_bar": -274, "desorption": {"log10_prefactor_per_second_at_250_C": 22.3, "arrhenius_activation_energy_eV_at_250_C": {"r²SCAN+rVV10": 1.11, "optB88-vdW": 1.26, "HSE06-D3(BJ)": 1.11, "ωB97M-V": 1.24}, "log10_rate_constant_per_second": {"r²SCAN+rVV10": [9.0, 11.6, "at once", "at once"], "rev-vdW-DF2": [11.6, "at once", "at once", "at once"], "optB88-vdW": [7.2, 10.1, 12.1, "at once"], "HSE06-D3(BJ)": [9.0, 11.5, "at once", "at once"], "ωB97M-V": [7.5, 10.4, 12.3, "at once"], "spread": [4.4, null, null, null]}}, "log10_share_of_sites_taken_if_it_did_not_react": {"r²SCAN+rVV10": [-4.8, -7.4, -9.2, -10.4], "rev-vdW-DF2": [-7.4, -9.5, -10.9, -11.9], "optB88-vdW": [-3.0, -6.0, -8.0, -9.4], "HSE06-D3(BJ)": [-4.8, -7.4, -9.1, -10.4], "ωB97M-V": [-3.3, -6.2, -8.1, -9.5], "spread": [4.4, 3.5, 2.9, 2.5]}}, "reactions": [{"equation": "O–H* + Zr(NMe₂)₄ → O–Zr(NMe₂)₃* + HNMe₂", "note": "No barrier was found on the path to its product, so its rate is an upper limit.", "vibrations": "calculated", "desorption_of_its_by_product": {"log10_prefactor_per_second_at_250_C": 17.5, "arrhenius_activation_energy_eV_at_250_C": {"r²SCAN+rVV10": 0.64, "rev-vdW-DF2": 0.51, "optB88-vdW": 0.66, "HSE06-D3(BJ)": 0.54, "ωB97M-V": 0.68}, "log10_rate_constant_per_second": {"r²SCAN+rVV10": [9.9, 11.3, 12.3, 13.0], "rev-vdW-DF2": [11.4, 12.6, "at once", "at once"], "optB88-vdW": [9.7, 11.2, 12.2, 12.9], "HSE06-D3(BJ)": [11.1, 12.3, "at once", "at once"], "ωB97M-V": [9.4, 11.0, 12.0, 12.7], "spread": [2.0, 1.6, null, null]}}, "log10_chance_that_a_colliding_molecule_reacts_before_it_leaves": {"r²SCAN+rVV10": [0.0, 0.0, 0.0, 0.0], "rev-vdW-DF2": [0.0, 0.0, 0.0, 0.0], "optB88-vdW": [0.0, 0.0, 0.0, 0.0], "HSE06-D3(BJ)": [0.0, 0.0, 0.0, 0.0], "ωB97M-V": [0.0, 0.0, 0.0, 0.0], "spread": [0.0, 0.0, 0.0, 0.0]}, "log10_rate_per_site_per_second": {"r²SCAN+rVV10": [4.2, 4.1, 4.1, 4.1], "rev-vdW-DF2": [4.2, 4.1, 4.1, 4.1], "optB88-vdW": [4.2, 4.1, 4.1, 4.1], "HSE06-D3(BJ)": [4.2, 4.1, 4.1, 4.1], "ωB97M-V": [4.2, 4.1, 4.1, 4.1], "spread": [0.0, 0.0, 0.0, 0.0]}}]}, "run_times": ["placing of the adsorbate's starts, by geometry alone: 9 s on 4 vCPUs (Intel Xeon).", "relaxations with a learned potential, and not DFT, 2 runs (146 atoms): 2 to 50 s each on one shared H100.", "anneals by molecular dynamics, and relaxations with a learned potential, and not DFT, 2 runs (136 to 146 atoms): 24 to 84 s each on one shared H100.", "search for poses with the learned potential PET-MAD-S 1.6.0 and D3 (146 atoms): 1,934 s on 16 vCPUs (AMD EPYC).", "r²SCAN+rVV10 relaxation, with the learned potential PET-MAD choosing the steps, 11 runs (109 to 146 atoms): 42 to 679 s each on 16 vCPUs (AMD EPYC, Intel Xeon).", "r²SCAN+rVV10 single point, with a search for lower electronic states, 8 runs (109 to 146 atoms): 48 to 423 s each on 16 vCPUs (AMD EPYC, Intel Xeon).", "r²SCAN+rVV10 relaxation of a molecule in the DFT code, with the learned potential PET-MAD choosing the steps (37 atoms): 100 s on 16 vCPUs (Intel Xeon).", "r²SCAN+rVV10 single point of a molecule in the DFT code, with a search for lower electronic states (37 atoms): 50 s on 16 vCPUs (AMD EPYC).", "search for the step's paths with the learned potential PET-MAD and D3(BJ) (146 atoms): 4,598 s on 32 vCPUs (AMD EPYC).", "first guesses at the step's saddles with the learned potential PET-MAD and D3(BJ) (146 atoms): 634 s on 16 vCPUs (AMD EPYC).", "searches for saddles and their ends with a learned potential, and not DFT, 3 runs (146 atoms): 35 to 188 s each on one shared H100.", "turning groups about their bonds, with no energies: 5 s on 4 vCPUs (AMD EPYC).", "checks of the proposed structures with the learned potential PET-MAD and D3(BJ) (146 atoms): 348 s on 8 vCPUs (Intel Xeon).", "r²SCAN+rVV10 search for saddles and their ends in the DFT code, with the learned potential PET-MAD choosing the steps (146 atoms): 313 s on 32 vCPUs (AMD EPYC).", "r²SCAN+rVV10 relaxation of a molecule in the DFT code, with the learned potential PET-MAD choosing the steps (10 atoms): 22 s on 8 vCPUs (AMD EPYC).", "r²SCAN+rVV10 single point of a molecule in the DFT code, with a search for lower electronic states (10 atoms): 62 s on 8 vCPUs (Intel Xeon).", "rev-vdW-DF2 single point of a molecule in the DFT code, with a search for lower electronic states (37 atoms): 90 s on 16 vCPUs (Intel Xeon).", "optB88-vdW single point of a molecule in the DFT code, with a search for lower electronic states (37 atoms): 89 s on 16 vCPUs (Intel Xeon).", "HSE06-D3(BJ) single point of a molecule in the DFT code, with a search for lower electronic states (37 atoms): 58 s on 16 vCPUs (AMD EPYC).", "ωB97M-V single point of a molecule in the DFT code, with a search for lower electronic states (37 atoms): 447 s on 16 vCPUs (Intel Xeon).", "rev-vdW-DF2 single point of a molecule in the DFT code, with a search for lower electronic states (10 atoms): 46 s on 8 vCPUs (Intel Xeon).", "optB88-vdW single point of a molecule in the DFT code, with a search for lower electronic states (10 atoms): 44 s on 8 vCPUs (Intel Xeon).", "HSE06-D3(BJ) single point of a molecule in the DFT code, with a search for lower electronic states (10 atoms): 53 s on 8 vCPUs (Intel Xeon).", "ωB97M-V single point of a molecule in the DFT code, with a search for lower electronic states (10 atoms): 122 s on 8 vCPUs (Intel Xeon).", "rev-vdW-DF2 single point, with a search for lower electronic states, 2 runs (109 to 146 atoms): 34 to 47 s each on 16 vCPUs (AMD EPYC).", "optB88-vdW single point, with a search for lower electronic states, 2 runs (109 to 146 atoms): 43 to 249 s each on 16 vCPUs (AMD EPYC, Intel Xeon).", "HSE06-D3(BJ) single point, with a search for lower electronic states (109 atoms): 16 s on one H200.", "ωB97M-V single point, with a search for lower electronic states (109 atoms): 32 s on one H200.", "rev-vdW-DF2 single points on 2 structures in the DFT code, with a search for lower electronic states (146 atoms): 299 s on 16 vCPUs (Intel Xeon).", "optB88-vdW single points on 2 structures in the DFT code, with a search for lower electronic states (146 atoms): 263 s on 16 vCPUs (Intel Xeon).", "HSE06-D3(BJ) single points on 2 structures in the DFT code, with a search for lower electronic states (146 atoms): 844 s on 16 vCPUs (Intel Xeon).", "ωB97M-V single points on 2 structures in the DFT code, with a search for lower electronic states (146 atoms): 2,717 s on 16 vCPUs (Intel Xeon).", "r²SCAN+rVV10 force constants by finite differences in the DFT code, 17 runs (37 to 146 atoms): 140 to 5,191 s each on 16 vCPUs (AMD EPYC, Intel Xeon).", "HSE06-D3(BJ) single point, with a search for lower electronic states (146 atoms): 565 s on 16 vCPUs (Intel Xeon).", "ωB97M-V single point, with a search for lower electronic states (146 atoms): 542 s on 16 vCPUs (AMD EPYC).", "r²SCAN+rVV10 force constants by finite differences in the DFT code (10 atoms): 516 s on 8 vCPUs (Intel Xeon)."]}